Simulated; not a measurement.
{"material": "monolayer BiOBr on ZrSiTe", "family": "contacts to monolayer semiconductors", "design": {"channel": "BiOBr", "contact": "ZrSiTe", "face": null}, "system": "monolayer BiOBr on ZrSiTe", "channel": "BiOBr", "contact": "ZrSiTe", "contact_structure": "ZrSiS type", "contact_face": "(001)", "method": "One unstrained sheet on a slab of the contact, relaxed in r²SCAN+rVV10 by our DFT code, with 0.1 eV of Gaussian smearing, from a structure that the learned potential PET-MAD had chosen and relaxed. The Fermi level and the electrostatic potential are from r²SCAN+rVV10 single points in our DFT code. The work of separation is from r²SCAN+rVV10 single points on the whole and its two parts, in our DFT code. The free sheet's HSE06 band edges, from our DFT code, with spin–orbit shifts from HSE06 runs with and without the coupling in our DFT code, are placed by the electrostatic potential at the sheet's innermost atoms. The values are the cells' weighted mean. The check against measurements used spin–orbit shifts from r²SCAN+rVV10 in VASP, and wasn't repeated with the shifts that are used here.", "check_against_measurements": {"summary": "Against published spectra of 18 monolayers on clean conductors (such as those of Bruix et al.), hole barriers were 0.20 eV off (root mean square, and 0.64 at worst), and the change from one channel to another 0.13 eV off, while three monolayer transistors' electron barriers (Xing et al. and Liu et al.) were 0.16 to 0.63 eV under the calculated ones. The change from one contact to another is much less sure: in those spectra it was 0.23 eV off, no better than predicting no change (0.20), and in devices, mostly of thicker flakes that were calculated as one sheet, it was 0.34 eV off against 0.42, a gain that rests on one laboratory's series, with only 5 of 14 large calculated changes measured at half their size or more. One more measured contact gave no result, as its relaxation didn't settle. A later comparison, with one spectrum each of MoSSe, WSSe, PtTe₂, phosphorene, arsenene and PbI₂ (such as that of Sakano et al.), was worse: their hole barriers were 0.38 eV off (0.73 for phosphorene), and a change of channel 0.41 eV, against 0.73 for predicting none. Beyond those, only the dichalcogenides of Mo and W, PtSe₂, InSe and GaSe were compared. The other properties, the metallic compounds and most of the other contacts weren't.", "properties": {"electron barrier": {"bar": "missed, with an error of 0.23 eV in a change of contact in spectra, against 0.20 for predicting no change, though it met the bar in devices and, over all the spectra, for a change of channel", "least_change_taken_as_resolved": "0.45 eV"}, "hole barrier": {"bar": "missed, with an error of 0.23 eV in a change of contact in spectra, against 0.20 for predicting no change, though it met the bar in devices and, over all the spectra, for a change of channel", "least_change_taken_as_resolved": "0.45 eV"}}, "failed": {"a barrier's change between two contacts, against spectra": "an error in a change of 0.23 eV, against a bar of 0.40 and 0.20 for predicting no change, though it beat that against devices"}}, "limits": "This is an ideal, clean and static contact to an undoped sheet, unlike a metal that is evaporated straight onto one. The free sheet's edges are moved rigidly, which leaves out the contact's screening of the gap and the mixing of their states. Barriers read from transistors can be far lower. Only pure Fe, Co and Ni have spin, and no charge density wave is looked for, though a contact's free top layer can relax into one. The sheet can shift one thin slab's work function by up to about 0.3 eV.", "definitions": "The electron barrier is the sheet's conduction edge less the Fermi level, and the hole barrier the Fermi level less its valence edge. The spacing is between the two facing planes of atoms. The work of separation parts the two without letting either relax.", "free_sheet": {"structure": "matlockite type", "lattice_A": [3.898, 3.898], "ionisation_energy_eV": 7.879, "electron_affinity_eV": 4.886}, "values": {"electron_barrier_eV": -0.052, "hole_barrier_eV": 3.046, "work_function_of_slab_underside_eV": 4.905, "vacuum_level_change_on_adding_sheet_eV": -0.045, "rigid_work_of_separation_J_per_m2": 0.218, "spacing_between_outer_planes_A": 3.588}, "cells": [{"contact_thickness": "1 layer", "contact_strains": [-0.0026, -0.0026], "area_A2": 121.58, "weight": 1, "values": {"electron_barrier_eV": -0.052, "hole_barrier_eV": 3.046, "work_function_of_slab_underside_eV": 4.905, "vacuum_level_change_on_adding_sheet_eV": -0.045, "rigid_work_of_separation_J_per_m2": 0.218, "spacing_between_outer_planes_A": 3.588}, "largest_force_eV_per_A": 0.004, "structure_from_learned_potential": {"cell_A": [[7.797, 7.797, 0.0], [-7.797, 7.797, 0.0], [0.0, 0.0, 30.355]], "symbols": ["Bi", "Br", "Bi", "O", "O", "Br", "Bi", "Br", "Bi", "O", "O", "Br", "Bi", "Br", "Bi", "O", "O", "Br", "Bi", "Br", "Bi", "O", "O", "Br", "Bi", "Br", "Bi", "O", "O", "Br", "Bi", "Br", "Bi", "O", "O", "Br", "Bi", "Br", "Bi", "O", "O", "Br", "Bi", "Br", "Bi", "O", "O", "Br", "Te", "Te", "Te", "Te", "Te", "Te", "Te", "Te", "Te", "Zr", "Zr", "Zr", "Zr", "Zr", "Zr", "Zr", "Zr", "Zr", "Si", "Si", "Si", "Si", "Si", "Si", "Si", "Si", "Si", "Si", "Si", "Si", "Si", "Si", "Si", "Si", "Si", "Si", "Zr", "Zr", "Zr", "Zr", "Zr", "Zr", "Zr", "Zr", "Zr", "Te", "Te", "Te", "Te", "Te", "Te", "Te", "Te", "Te"], "positions_A": [[-4.856, 9.527, 21.747], [-2.909, 11.479, 23.352], [-2.91, 11.476, 19.241], [-4.856, 11.479, 20.482], [-2.908, 9.534, 20.491], [-4.851, 9.499, 17.63], [-4.856, 13.426, 21.744], [-2.91, 15.374, 23.35], [-2.91, 15.374, 19.237], [-4.855, 15.374, 20.475], [-2.909, 13.428, 20.476], [-4.867, 13.412, 17.561], [-0.958, 5.629, 21.747], [0.993, 7.577, 23.352], [0.989, 7.577, 19.24], [-0.952, 7.578, 20.49], [0.993, 5.63, 20.481], [-0.986, 5.636, 17.627], [-0.958, 9.528, 21.746], [0.989, 11.475, 23.353], [0.988, 11.475, 19.243], [-0.959, 11.477, 20.483], [0.992, 9.526, 20.482], [-0.974, 9.515, 17.617], [-0.957, 13.426, 21.745], [0.987, 15.375, 23.354], [0.988, 15.374, 19.244], [-0.964, 15.374, 20.481], [0.989, 13.425, 20.488], [-0.932, 13.421, 17.586], [-0.958, 17.325, 21.745], [0.991, 19.274, 23.352], [0.989, 19.272, 19.242], [-0.957, 19.272, 20.486], [0.99, 17.327, 20.487], [-0.945, 17.334, 17.598], [2.941, 9.528, 21.744], [4.889, 11.473, 23.353], [4.887, 11.475, 19.244], [2.939, 11.474, 20.487], [4.888, 9.523, 20.48], [2.935, 9.554, 17.579], [2.941, 13.426, 21.748], [4.89, 15.375, 23.355], [4.887, 15.374, 19.248], [2.938, 15.375, 20.496], [4.89, 13.423, 20.495], [2.955, 13.446, 17.645], [0.008, 10.403, 14.041], [2.597, 7.794, 14.05], [5.194, 5.195, 14.049], [-2.602, 7.794, 14.074], [0.01, 5.193, 14.028], [2.596, 2.609, 14.024], [-5.203, 5.191, 14.01], [-2.602, 2.605, 14.06], [0.006, -0.002, 14.064], [-0.002, 7.797, 12.665], [2.604, 5.2, 12.654], [-2.595, 10.39, 12.665], [-2.595, 5.198, 12.662], [-0.003, 2.592, 12.66], [-5.194, 7.797, 12.663], [2.603, 10.388, 12.657], [5.202, 7.797, 12.67], [-0.004, 12.996, 12.658], [1.301, 9.096, 10.529], [3.903, 6.5, 10.529], [-1.298, 11.695, 10.529], [-1.297, 6.499, 10.53], [1.301, 3.898, 10.527], [-3.896, 9.097, 10.53], [-3.895, 3.899, 10.528], [-1.299, 1.299, 10.53], [-6.496, 6.499, 10.529], [-1.298, 9.095, 10.53], [1.3, 6.498, 10.527], [3.901, 3.897, 10.527], [-3.897, 6.497, 10.528], [-1.299, 3.898, 10.528], [1.3, 1.298, 10.528], [1.3, 11.694, 10.526], [3.902, 9.094, 10.529], [6.497, 6.499, 10.529], [0.0, 10.396, 8.404], [2.599, 7.797, 8.404], [5.198, 5.198, 8.404], [-2.599, 7.797, 8.404], [0.0, 5.198, 8.404], [2.599, 2.599, 8.404], [-5.198, 5.198, 8.404], [-2.599, 2.599, 8.404], [0.0, 0.0, 8.404], [0.0, 7.797, 7.0], [2.599, 5.198, 7.0], [-2.599, 10.396, 7.0], [-2.599, 5.198, 7.0], [0.0, 2.599, 7.0], [-5.198, 7.797, 7.0], [2.599, 10.396, 7.0], [5.198, 7.797, 7.0], [0.0, 12.995, 7.0]]}, "structure_after_dft": {"cell_A": [[7.797, 7.797, 0.0], [-7.797, 7.797, 0.0], [0.0, 0.0, 30.355]], "symbols": ["Bi", "Br", "Bi", "O", "O", "Br", "Bi", "Br", "Bi", "O", "O", "Br", "Bi", "Br", "Bi", "O", "O", "Br", "Bi", "Br", "Bi", "O", "O", "Br", "Bi", "Br", "Bi", "O", "O", "Br", "Bi", "Br", "Bi", "O", "O", "Br", "Bi", "Br", "Bi", "O", "O", "Br", "Bi", "Br", "Bi", "O", "O", "Br", "Te", "Te", "Te", "Te", "Te", "Te", "Te", "Te", "Te", "Zr", "Zr", "Zr", "Zr", "Zr", "Zr", "Zr", "Zr", "Zr", "Si", "Si", "Si", "Si", "Si", "Si", "Si", "Si", "Si", "Si", "Si", "Si", "Si", "Si", "Si", "Si", "Si", "Si", "Zr", "Zr", "Zr", "Zr", "Zr", "Zr", "Zr", "Zr", "Zr", "Te", "Te", "Te", "Te", "Te", "Te", "Te", "Te", "Te"], "positions_A": [[-4.86, 9.525, 21.729], [-2.912, 11.481, 23.316], [-2.911, 11.473, 19.222], [-4.86, 11.476, 20.47], [-2.911, 9.531, 20.482], [-4.852, 9.498, 17.658], [-4.86, 13.424, 21.722], [-2.914, 15.372, 23.312], [-2.91, 15.374, 19.217], [-4.859, 15.373, 20.462], [-2.912, 13.426, 20.463], [-4.869, 13.412, 17.599], [-0.962, 5.627, 21.729], [0.993, 7.576, 23.315], [0.986, 7.576, 19.221], [-0.956, 7.576, 20.481], [0.988, 5.628, 20.469], [-0.989, 5.636, 17.653], [-0.962, 9.525, 21.728], [0.986, 11.472, 23.317], [0.988, 11.475, 19.224], [-0.963, 11.475, 20.472], [0.988, 9.524, 20.471], [-0.979, 9.511, 17.645], [-0.962, 13.424, 21.725], [0.981, 15.374, 23.319], [0.988, 15.373, 19.225], [-0.967, 15.373, 20.469], [0.986, 13.422, 20.479], [-0.938, 13.421, 17.619], [-0.962, 17.322, 21.726], [0.989, 19.274, 23.316], [0.987, 19.271, 19.223], [-0.96, 19.271, 20.475], [0.986, 17.325, 20.476], [-0.949, 17.331, 17.626], [2.936, 9.526, 21.724], [4.887, 11.468, 23.318], [4.886, 11.476, 19.225], [2.935, 11.473, 20.477], [4.886, 9.521, 20.468], [2.933, 9.549, 17.614], [2.937, 13.424, 21.731], [4.888, 15.375, 23.321], [4.886, 15.373, 19.228], [2.933, 15.374, 20.489], [4.886, 13.42, 20.488], [2.95, 13.441, 17.676], [0.008, 10.404, 14.045], [2.596, 7.793, 14.053], [5.193, 5.194, 14.054], [-2.602, 7.795, 14.084], [0.01, 5.193, 14.032], [2.595, 2.609, 14.027], [-5.203, 5.192, 14.012], [-2.603, 2.605, 14.064], [0.006, -0.003, 14.068], [-0.002, 7.798, 12.676], [2.601, 5.201, 12.662], [-2.597, 10.394, 12.675], [-2.597, 5.199, 12.671], [-0.004, 2.596, 12.67], [-5.197, 7.798, 12.671], [2.601, 10.392, 12.666], [5.199, 7.798, 12.681], [-0.004, 12.997, 12.667], [1.298, 9.095, 10.538], [3.901, 6.5, 10.538], [-1.301, 11.694, 10.538], [-1.299, 6.498, 10.54], [1.298, 3.897, 10.536], [-3.898, 9.097, 10.54], [-3.897, 3.899, 10.537], [-1.301, 1.298, 10.541], [-6.497, 6.499, 10.538], [-1.299, 9.096, 10.541], [1.298, 6.5, 10.538], [3.901, 3.897, 10.537], [-3.898, 6.498, 10.539], [-1.3, 3.898, 10.538], [1.299, 1.299, 10.538], [1.299, 11.695, 10.536], [3.901, 9.094, 10.539], [6.495, 6.5, 10.54], [0.0, 10.396, 8.406], [2.599, 7.797, 8.406], [5.198, 5.198, 8.406], [-2.599, 7.797, 8.406], [0.0, 5.198, 8.406], [2.599, 2.599, 8.406], [-5.198, 5.198, 8.406], [-2.599, 2.599, 8.406], [0.0, 0.0, 8.406], [0.0, 7.797, 7.026], [2.599, 5.198, 7.026], [-2.599, 10.396, 7.026], [-2.599, 5.198, 7.026], [0.0, 2.599, 7.026], [-5.198, 7.797, 7.026], [2.599, 10.396, 7.026], [5.198, 7.797, 7.026], [0.0, 12.995, 7.026]]}}], "run_times": ["starting structure from the learned potential PET-MAD (102 atoms): 28 s on 16 vCPUs (Intel Xeon).", "r²SCAN+rVV10 relaxation in our DFT code (102 atoms): 387 s on 60 vCPUs (Intel Xeon).", "r²SCAN+rVV10 single point in our DFT code (102 atoms): 193 s on 60 vCPUs (AMD EPYC).", "r²SCAN+rVV10 single points on the whole and its two parts in our DFT code (102 atoms): 128 s on 60 vCPUs (Intel Xeon).", "HSE06 run on the free sheet of BiOBr for its spin–orbit shifts, without the coupling, started from r²SCAN, in our DFT code (6 atoms): 557 s on 16 vCPUs (Intel Xeon).", "HSE06 run on the free sheet of BiOBr for its spin–orbit shifts, with the coupling, started from r²SCAN, in our DFT code (6 atoms): 3,389 s on 16 vCPUs (Intel Xeon)."]}